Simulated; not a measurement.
{"formula": "Sc2Fe3Ga", "space_group": "R-3m", "property": "magnetic ground state among collinear orders", "method": {"name": "r²SCAN", "program": "dft", "known_error": "On metals of V to Ni other than oxides and halides in our tests, it told rightly whether a magnet has a net moment or is an antiferromagnet in 82 of 96, made strong magnets' net moments 14% too large on average, and gave moments to 13 of 22 that have no magnetic order. Its competing phases and elements may have used any of our builds. Put on one zero, their energies agreed within 0.13 meV per atom in nine of ten, but about one magnetic run in fifty ended in another state."}, "notes": ["The moments are spins alone, and a site's is that within a sphere whose radius is about 0.4 of its atom's shortest bond.", "r²SCAN puts the magnetic metals Cr, Fe and Co too low in energy beside many of their compounds, so one that has been made can seem unstable, most of all where that element is among its competing phases.", "Plain r²SCAN's moments in the antiferromagnetic metals that we tested were about right where the measured ones are large, but 1 to 2 μB too high where those are about 2 μB or less. Plain r²SCAN also gives moments, small or large, to many metals that have no magnetic order."], "caution": "Some of these results are doubtful; see the notes after them.", "values": {"magnetic_order": "antiferromagnetic", "kind_of_order_is_decided_in_this_method": true, "net_moment_μB_per_formula_unit": 0.0, "site_moments_μB": {"Sc": [0.25, -0.25], "Fe": [2.47, -2.47]}, "list_of_orders": [{"order": "the ground state's order (spins opposed in none of the Fe–Fe pairs at 2.52 Å, none at 4.37 Å and all at 4.39 Å)", "energy_meV_per_magnetic_atom": -19.9}, {"order": "parallel spins on Fe with Sc opposed", "energy_meV_per_magnetic_atom": 0}, {"order": "spins opposed in 1/3 of the Fe–Fe pairs at 2.52 Å, 2/3 at 4.37 Å and 1/3 at 4.39 Å", "energy_meV_per_magnetic_atom": 122}, {"order": "spins opposed in 1/3 of the Fe–Fe pairs at 2.52 Å, 2/3 at 4.37 Å and 2/3 at 4.39 Å", "energy_meV_per_magnetic_atom": 127}]}, "structure": {"cell": {"a": 5.041, "c": 12.419}, "sites": [["Sc", "6c", 0, 0, 0.3773], ["Fe", "9d", 0.5, 0, 0.5], ["Ga", "3a", 0, 0, 0]], "relaxed_in": "r²SCAN", "starting_structure": "a calculated one from the Alexandria database"}, "ground_state": {"method": "r²SCAN", "program": "dft", "energy_above_hull_meV_per_atom": 22}, "notes_on_the_results": {"notes": ["By their coarse meshes of k-points, the list's energies can be several meV off.", "Another structure of this formula, one built by analogy with a form of Sc₂Fe₃Al, in space group P6_3/mmc, lies 7 meV per atom below the crystal.", "Spins are parallel out to 4.37 Å, and opposed in all of the Fe–Fe pairs at 4.39 Å and in none at 5.04 Å. The spins form alternating (001) layers, 4.1 Å apart.", "This is the lowest state found from ten collinear starts. The list's distances and energies, per Fe, are from rougher runs with fewer k-points, on the structure relaxed from parallel spins. With the full k-points, and relaxed only where that promised a gain, this state lies 22 meV per Fe below the state whose large Fe spins are parallel. Relaxing this order promised next to no gain, so its structure is the one to which the parallel start relaxed. The list leaves out further states, from +233 up."]}}